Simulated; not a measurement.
{"series": "Knocking Al, kicked with one shared ligand, off bare Al(111), along the normal, after a modification (added Br)", "what_changes": "the coverage, and with it the site", "about": "These values are gathered from the members' own records, and the series may have further members that aren't given here. A pair of members is compared in the methods that have both. The methods disagree on it if two put it in opposite orders, each by more than any stated margin, and it's otherwise too close to tell if one is within that margin. Signs are counted likewise. A percentage is null where the mean size is within the margin. Agreement between methods doesn't show that they're right.", "quantities": [{"quantity": "the least kick that takes it off, in eV", "methods_and_checks": ["Molecular dynamics in r²SCAN in VASP, on few k-points, with each threshold found to within 3%. Where surfaces are compared, each has one site, chosen for its few bonds to the host, and beside a foreign atom if any is. It needn't be the easiest site. A group's atoms all get the same velocity, and the threshold for a recoil of just one of them could be quite different. A sample was searched again in other functionals. Three thresholds in r²SCAN were checked against electron-beam damage. A threshold's largest part is the energy to free an atom, which was checked by 24 elements' cohesive energies, without zero-point or spin–orbit terms. In r²SCAN those are a mean of 0.36 eV (6%) off, and the differences between elements 0.51 eV (25%), of which 94% have the right sign. The three thresholds meet the marks that were set beforehand, but those differences miss theirs, of 20%, so a comparison between elemental solids is rough."], "members": [{"member": "3 in the cell, or 3.6 per nm²: AlBr from atom 48, with 10 bonds to Al", "r²SCAN": 3.13}, {"member": "4 in the cell, or 4.8 per nm²: AlBr from atom 49, with 8 bonds to Al", "r²SCAN": 3.2}]}, {"quantity": "the frozen removal energy, in eV", "methods_and_checks": ["In VASP, on few k-points. The energy to take the kicked atoms far away with every atom frozen, theirs and the slab's, as single points on the r²SCAN structure. The slab and the free atoms are each neutral, and each the lowest that a few starting spins led to. The other methods start from r²SCAN's electronic states, and only rVV10 has long-range dispersion. Nothing relaxes, so it's more than a desorption energy. It can't be measured."], "members": [{"member": "3 in the cell, or 3.6 per nm²: AlBr from atom 48, with 10 bonds to Al", "r²SCAN": 2.72, "r²SCAN+rVV10": 3.02, "PBEsol": 2.92, "RPBE": 1.96}, {"member": "4 in the cell, or 4.8 per nm²: AlBr from atom 49, with 8 bonds to Al", "r²SCAN": 2.84, "r²SCAN+rVV10": 3.17, "PBEsol": 2.98, "RPBE": 1.95}], "agreement": {"margin": 0.1, "all methods": {"on_each_member's_sign": {"agree": 2, "disagree": 0}, "on_each_pair's_order": {"agree": 0, "disagree": 0, "too_close_to_tell": 1}}, "r²SCAN+rVV10 against r²SCAN": {"on_each_member's_sign": {"agree": 2, "disagree": 0}, "on_each_pair's_order": {"agree": 1, "disagree": 0}, "mean_difference": 0.315, "mean_absolute_difference_as_percent_of_the_mean_size": 11.3, "mean_absolute_difference_in_changes_between_members_as_percent_of_their_mean_size": 25.0}, "PBEsol against r²SCAN": {"on_each_member's_sign": {"agree": 2, "disagree": 0}, "on_each_pair's_order": {"agree": 0, "disagree": 0, "too_close_to_tell": 1}, "mean_difference": 0.17, "mean_absolute_difference_as_percent_of_the_mean_size": 6.1, "mean_absolute_difference_in_changes_between_members_as_percent_of_their_mean_size": 50.0}, "RPBE against r²SCAN": {"on_each_member's_sign": {"agree": 2, "disagree": 0}, "on_each_pair's_order": {"agree": 0, "disagree": 0, "too_close_to_tell": 1}, "mean_difference": -0.825, "mean_absolute_difference_as_percent_of_the_mean_size": 29.7, "mean_absolute_difference_in_changes_between_members_as_percent_of_their_mean_size": 108.3}}}]}